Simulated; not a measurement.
{"formula": "Bi2Ti2O7", "space_group": "Fd-3m", "property": "dielectric response", "method": {"name": "r²SCAN perturbation theory, at 0 K", "program": "dft", "known_error": "In our tests of r²SCAN on salts of Pb or Bi, without spin–orbit coupling, no electronic permittivity under 10 was compared with a measurement."}, "notes": ["The indices and the reflectance, at normal incidence, hold well below the gap and above the vibrations, and the polarisability is by Clausius and Mossotti's relation.", "Tensors have x along a and y in the plane of a and b, and a Born tensor is that of the atom at its site's listed position, with a row for each direction of the field. An element's sites are numbered in the structure's order.", "The listed frequencies are harmonic, at Γ and transverse, with each degenerate set given once, and a negative one is imaginary. Stability away from Γ wasn't calculated.", "The remaining notes are on the crystal's structure and ground state.", "With spin–orbit coupling a gap in r²SCAN is usually too narrow, so it needn't be nearer the real one than the gap without."], "values": {"static_permittivity": null, "electronic_permittivity": 7.43, "ionic_permittivity": null, "refractive_index": 2.73, "principal_refractive_indices": [2.726, 2.726, 2.726], "birefringence": 0.0, "reflectance_below_the_gap": 0.215, "electronic_polarisability_Å3_per_formula_unit": 22.4, "static_permittivity_tensor": null, "electronic_permittivity_tensor": [[7.43, 0, 0], [0, 7.43, 0], [0, 0, 7.43]], "born_charges_e": [{"site": "Bi", "mean": 5.17, "tensor": [[5.17, 0.28, 0.28], [0.28, 5.17, 0.28], [0.28, 0.28, 5.17]]}, {"site": "Ti", "mean": 7.01, "tensor": [[7.01, -0.61, -0.61], [-0.61, 7.01, -0.61], [-0.61, -0.61, 7.01]]}, {"site": "O1", "mean": -3.22}, {"site": "O2", "mean": -3.52, "tensor": [[-3.15, 0, 0], [0, -3.71, -1.28], [0, -1.28, -3.71]]}], "infrared_active_frequencies_cm-1": [-131, 53, 101, 216, 236, 338, 460], "permittivity_that_each_adds": null, "other_optical_frequencies_cm-1": [-118, -90, 56, 115, 184, 213, 239, 274, 294, 300, 396, 409, 419, 473, 497, 517, 532, 741], "highest_polar_longitudinal_frequency_cm-1": 643}, "structure": {"origin_choice": 2, "cell": {"a": 10.322}, "sites": [["Bi", "16c", 0, 0, 0], ["Ti", "16d", 0.5, 0.5, 0.5], ["O", "8a", 0.125, 0.125, 0.125], ["O", "48f", 0.4264, 0.125, 0.125]], "relaxed_in": "r²SCAN", "starting_structure": "a calculated one from the Materials Project"}, "ground_state": {"method": "r²SCAN", "program": "dft", "energy_above_hull_meV_per_atom": 56, "magnetic_order": "none"}, "notes_on_the_results": {"notes": ["The static permittivity is too unsure to count as a result. A vibration at Γ is imaginary, at 131i cm⁻¹, so in r²SCAN the crystal would distort, unless zero-point motion or heat holds it. The ions' response holds only at a minimum. Moving the atoms along the vibration at 131i cm⁻¹ would lower the space group to I4_1md, R3m or Ima2, or further, depending on how its components are combined. From the electrons and the real vibrations alone, the static permittivity would be 239. That leaves out a polar vibration that came out imaginary or at zero, so a real crystal's value may be far higher for a field along that vibration's dipole.", "The lowest optical vibration's kinetic energy is 72% O and 27% Bi, and the highest one's 100% O.", "By site, the lowest vibration's kinetic energy is 72% O2 and 27% Bi.", "The structure's symmetry forbids piezoelectricity.", "The remaining notes are on the crystal's structure and ground state.", "Another structure of this formula, one from the Materials Project in space group Pna2_1, lies 38 meV per atom below the crystal.", "Without spin–orbit coupling, a wide gap in r²SCAN of an oxide of Bi is typically within about 10% of the measured edge of absorption."]}, "run_times": {"this_property": ["r²SCAN DFPT Γ-point phonons, permittivity and Born charges with their ground state (22 atoms, 4×4×4 k-mesh, further k-points of its own for the field's response): 1.7 min on 4 vCPUs (Intel Xeon 6975P-C)."]}}